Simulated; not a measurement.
{"formula": "CuPN2", "space_group": "I-42d", "property": "point defect", "of": {"defect": "Li on Cu's site"}, "method": {"name": "HSE06 supercell at one k-point, with the atoms held where r²SCAN left them after a search in PBEsol, and corrected for its size", "program": "VASP 6.6.1, with our DFT code for the band gap and the permittivities, and pydefect 0.10.1 for the correction", "known_error": "This sort of defect wasn't checked systematically, but donors' levels deeper than 0.1 eV were 0.3 eV from measured ones on average, and anion vacancies' 0.5 eV; it binds localised holes less deeply than our study in r²SCAN, by up to 2 eV in the widest gaps."}, "notes": ["Charges from +2 to −2 were calculated, in a supercell of 96 atoms whose images lie 9.9 Å apart. There, at one mean-value k-point, away from Γ, VASP relaxed eleven defect structures with PBEsol, and then, with r²SCAN, the best at each charge that the defect held. A relaxation stops, often at its first step in the second functional, once it is predicted to gain under 4 meV more in the first or 8 meV in the second, and that gain is counted. One that runs out of steps may have up to 50 meV left. The size correction (after Kumagai and Oba) uses a static permittivity of 10.3 to 10.4 by axis.", "An electron that might trap itself beside it wasn't sought. Only the nearest neighbours are listed, so longer bonds may be left out.", "The remaining notes are on the crystal's structure and ground state.", "The gap in r²SCAN is typically 20 to 30% too narrow, by our tests."], "caution": "Some of these results are doubtful; see the notes after them.", "structure": {"cell": {"a": 4.461, "c": 7.692}, "sites": [["Cu", "4a", 0, 0, 0], ["P", "4b", 0, 0, 0.5], ["N", "8d", 0.3341, 0.25, 0.125]], "relaxed_in": "r²SCAN", "starting_structure": "a calculated one from the Materials Project"}, "values": {"host_band_gap_eV": 3.29, "stable_charges": [0], "transition_levels": []}, "ground_state": {"method": "r²SCAN", "program": "our DFT code", "energy_above_hull_meV_per_atom": 16, "magnetic_order": "none"}, "notes_on_the_results": {"notes": ["VASP then ran HSE06 on two of the defect's structures and on the perfect cell, with the atoms held. Those are the states that were stable in r²SCAN or might become so, and the hybrid hasn't tested any other charge. The valence-band top is the perfect cell's highest level, moved by r²SCAN's step from its k-point to the true top, and the gap of 3.3 eV is HSE06's by our DFT code.", "The defect is neutral at every Fermi level, with no level found in the gap. No positive state was found to be stable in the gap (though the crossing (+1/0) lies only 0.03 eV inside the valence band). No negative state was found to be stable in the gap.", "Counting from the valence-band top, the study from r²SCAN's energies, in the same gap, has (+1/0) at 0.09 eV. That study's energy at a charge of +1 isn't plain r²SCAN's, whose self-interaction tends to spread a carrier. The trapped hole's energy is taken from its orbital, as calculated in the same structure without that carrier.", "At a charge of 0, it has 4 N at 2.09 Å, where Cu had 4 N at 2.09 Å.", "HSE06 often makes so wide a gap too narrow, by a few tenths of an eV or, in the widest, by over 2 eV, so levels may lie further from one edge or both than is given, and one just inside the true gap may be missed."]}, "run_times": {"this_property": ["Our DFT code, r²SCAN single point (8 atoms, 5×5×5 k-mesh): 5 s on 4 vCPUs (AMD EPYC).", "Our DFT code, HSE06 single point with band energies (8 atoms, 5×5×5 k-mesh, bands at 2 k-points): 12 s on 16 vCPUs (AMD EPYC).", "Our DFT code, r²SCAN single point with band energies (8 atoms, 245 k-points, bands at 4 k-points): 7 s on 4 vCPUs (AMD EPYC).", "Our DFT code, r²SCAN DFPT Γ-point phonons, permittivity and Born charges with their ground state (8 atoms, 200 k-points, further k-points of its own for the field's response): 14 s on 16 vCPUs (AMD EPYC).", "pydefect, finite-size charge corrections, 13 runs: 2 to 4 s each on 4 vCPUs (AMD EPYC), summing to 37 s.", "Its runs, timed or not, include those on the perfect crystal, and the semilocal search for the defect's structures."]}}